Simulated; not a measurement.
{"formula": "KNaHfF6", "space_group": "P-31c", "property": "band gap", "method": {"name": "HSE06, without phonons or spin–orbit coupling, but for the values that name the coupling", "program": "dft"}, "notes": ["The change that spin–orbit coupling makes to the gap is from HSE06 made self-consistent with it."], "values": {"band_gap_eV": 9.41, "gap_type": "indirect", "valence_top_at": "M", "conduction_bottom_at": "Γ", "least_direct_gap_eV": 9.46, "least_direct_gap_at": "Γ", "band_gap_with_spin_orbit_eV": 9.41, "least_direct_gap_with_spin_orbit_eV": 9.45}, "structure": {"cell": {"a": 5.802, "c": 10.767}, "sites": [["K", "2b", 0, 0, 0], ["Na", "2c", "1/3", "2/3", 0.25], ["Hf", "2d", "2/3", "1/3", 0.25], ["F", "12i", 0.0369, 0.3898, 0.6464]], "relaxed_in": "r²SCAN", "starting_structure": "a calculated one from the Alexandria database"}, "ground_state": {"method": "r²SCAN", "program": "dft", "energy_above_hull_meV_per_atom": 32, "band_gap_eV": 8.08, "band_gap_with_spin_orbit_eV": 8.07, "magnetic_order": "none"}, "notes_on_the_results": {"on_the_method": {"known_error": "In our tests on 19 halides to which it gave over 6 eV, HSE06 was 2 eV narrower than the measured gap on average."}}, "run_times": {"this_property": ["HSE06 single point with band energies, 2 runs (18 atoms, bands at 1 k-point): 11 s (18 k-points) and 21 s (32 k-points) on 16 vCPUs (AMD EPYC).", "HSE06+SOC single point with band energies (18 atoms, 18 k-points, bands at 1 k-point): 77 s on 32 vCPUs (Intel Xeon).", "Together these used 50 vCPU-minutes."]}}